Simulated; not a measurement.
{"formula": "K2Si4O9", "space_group": "P6_3/m", "property": "relaxed structure and ground state", "method": {"name": "rVV10", "program": "VASP 6.6.1", "in_general": "The crystal is relaxed with density functional theory in VASP, a plane-wave PAW code, using rVV10, a nonlocal van der Waals functional, with spin. DFT starts from a learned potential's guess (PET-MAD or PET-OMat) where that lies near the starting structure, and from the starting structure too where the guess goes far. A few collinear magnetic orders are tried wherever a moment survives, and the relaxation keeps the starting symmetry unless such an order lowers it. All this is at 0 K, for perfectly ordered crystals, without zero-point energy, spin–orbit coupling or a Hubbard U. VASP gives the energies, forces and stresses, and our own optimiser moves the atoms and the cell, with the stress corrected for the finite cutoff."}, "values": {"volume_Å3_per_atom": 12.31, "density_g_per_cm3": 3.01, "formation_energy_eV_per_atom": -2.735, "band_gap_eV": 4.5, "least_direct_gap_eV": 4.78, "magnetic_order": "none"}, "structure": {"cell": {"a": 6.655, "c": 9.629}, "sites": [["K", "4f", "1/3", "2/3", 0.0574], ["Si", "2b", 0, 0, 0], ["Si", "6h", 0.3648, 0.1288, 0.25], ["O", "6h", 0.4876, 0.4167, 0.25], ["O", "12i", 0.0173, 0.7852, 0.6058]], "relaxed_in": "rVV10", "starting_structure": "a measured one from the Crystallography Open Database", "before_relaxation": {"space_group": "P6_3/m", "cell": {"a": 6.612, "c": 9.51}, "sites": [["K", "4f", "1/3", "2/3", 0.0578], ["Si", "2b", 0, 0, 0], ["Si", "6h", 0.3653, 0.1319, 0.25], ["O", "6h", 0.4915, 0.4181, 0.25], ["O", "12i", 0.023, 0.7909, 0.6061]]}}, "measured": ["Measured at an unlisted temperature: a = 6.612 Å and c = 9.510 Å (Swanson and Prewitt, American Mineralogist 68, 581, 1983; COD 9000877). That crystal was made under high pressure. The relaxed volume is 2.6% larger. In the measured cell, the relaxed fractional coordinates put every atom within 0.04 Å of its measured place."], "notes_on_the_results": {"notes": ["Relaxed K₂Si₄O₉: space group P6_3/m, 30 atoms in the primitive cell, 12.31 Å³ per atom, 3.01 g/cm³", "Neighbours: K has 12 O at 2.77 to 3.34 Å. Si1 has 6 O at 1.80 Å [SiO₆ octahedron]. Si2 has 4 O (2 at 1.61, 1 at 1.66 and 1 at 1.68 Å) [SiO₄ tetrahedron, angles 103 to 119°]. O1 has 2 Si at 1.66 and 1.68 Å (134° apart) and 4 K (2 at 2.99 and 2 at 3.34 Å). O2 has 2 Si at 1.61 and 1.80 Å (140° apart) and 2 K at 2.77 and 3.03 Å. The shortest Si–Si distance is 3.08 Å, K–Si 3.45 Å and K–K 3.71 Å.", "Formation energy: −2.735 eV per atom, from bcc K (space group Im-3m), Si (space group Fd-3m) and O₂ molecules.", "Magnetism: no moments survive from a start with parallel spins.", "Band gap (rVV10): 4.50 eV, indirect, from M to Γ. The least direct gap is 4.78 eV, at Γ."]}, "run_times": {"this_calculation": ["The learned potential PET-MAD, first guess at the structure, which DFT may not use (30 atoms): 11 s on 4 vCPUs (AMD EPYC).", "VASP, rVV10 single point, 2 runs (30 atoms): 66 s (75 k-points) and 87 s (18 k-points, spin-polarised, light settings) on 32 vCPUs.", "The learned potential PET-OMat, finite-difference Hessian to precondition DFT's relaxation (30 atoms): 12 s on 4 vCPUs (Intel Xeon).", "VASP, rVV10 relaxation (30 atoms, 18 k-points, 3 steps): 2.9 min on 32 vCPUs (AMD EPYC).", "VASP, rVV10 single point with band energies (30 atoms, 48 k-points, bands at 84 k-points): 3.3 min on 32 vCPUs (AMD EPYC).", "Together these used 4.7 vCPU-hours."]}}